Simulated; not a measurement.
{"formula": "C16H14N2O10", "space_group": "P-1", "property": "orbital make-up of the electronic states", "method": {"name": "r²SCAN+rVV10, with Löwdin's projections of the states", "program": "our DFT code", "known_error": "In our tests on 61 crystals, our DFT code and VASP agreed within 0.05 eV on a centre and 1 point on a share nine times in ten, but another choice of orbitals often changes a share by 10 to 60% of itself, and typically moves a centre by 0.1 eV, or by 0.3 for an early metal's d and 0.7 for a metal's p."}, "notes": ["Our DFT code projects the states on free atoms' orbitals, made orthogonal by Löwdin's method, and our own script averages over energy, so counts and shares are approximate.", "A shell's centre is the mean energy of the middle 80% of its filled states, over all its element's atoms, and its marks are the means around their 10% and 90% points. Its count includes its share of the bonds, so a formally empty shell has one too.", "Energies are from the valence-band top, and states are counted down to −12 eV. A shell may have gaps between its marks, so its centre is a mean and needn't be a level. Weight in a distant band can pull a mark far out, and the centre too.", "The shares of the highest filled and the lowest empty state are means over any states that are degenerate with them. Those within 0.3 eV can differ, since a flatter band nearby can outweigh that state.", "The rest of the states lies in shells that aren't named, such as most elements' outer s, or in no orbital, as between the atoms.", "The remaining notes are on the crystal's structure and ground state.", "In a crystal of molecules, the gap in r²SCAN+rVV10 was typically 35 to 45% narrower than by G₀W₀ in our tests."], "caution": "Some of these results are doubtful; see the notes after them.", "values": {"filled_shells": {"C 2p": {"electrons_per_atom": 2.5, "centre_eV": -5.18, "lower_mark_eV": -9.9, "upper_mark_eV": -1.1}, "H 1s": {"electrons_per_atom": 0.5, "centre_eV": -6.62, "lower_mark_eV": -10.5, "upper_mark_eV": -3.4}, "O 2p": {"electrons_per_atom": 4.7, "centre_eV": -4.27, "lower_mark_eV": -8.5, "upper_mark_eV": -1.5}, "N 2p": {"electrons_per_atom": 3.2, "centre_eV": -4.09, "lower_mark_eV": -8.4, "upper_mark_eV": 0.0}}, "shares_within_0.3_eV_of_the_valence_band_top_percent": {"N 2p": 66, "C 2p": 11, "O 2p": 2, "H 1s": 1, "the rest": 19}, "shares_within_0.3_eV_of_the_conduction_band_bottom_percent": {"C 2p": 49, "N 2p": 47, "O 2p": 1, "the rest": 2}, "shares_of_the_highest_filled_state_percent": {"N 2p": 67, "C 2p": 11, "O 2p": 2, "H 1s": 1, "the rest": 19}, "shares_of_the_lowest_empty_state_percent": {"C 2p": 49, "N 2p": 47, "O 2p": 1, "the rest": 2}}, "structure": {"cell": {"a": 6.423, "b": 7.865, "c": 8.392, "alpha": 91.57, "beta": 104.65, "gamma": 105.62}, "sites": [["C", "2i", 0.0296, 0.2143, 0.3523], ["C", "2i", 0.072, 0.7434, 0.3483], ["C", "2i", 0.1295, 0.362, 0.629], ["C", "2i", 0.1403, 0.7312, 0.1913], ["C", "2i", 0.1789, 0.34, 0.4787], ["C", "2i", 0.1722, 0.888, 0.6272], ["C", "2i", 0.224, 0.8653, 0.4772], ["C", "2i", 0.279, 0.498, 0.765], ["H", "2i", 0.0703, 0.1983, 0.2361], ["H", "2i", 0.1959, 0.1735, -0.0242], ["H", "2i", 0.2905, 0.9855, 0.725], ["H", "2i", 0.3333, 0.4216, 0.4592], ["H", "2i", 0.2846, 0.6049, 0.0794], ["H", "2i", 0.2988, 0.0327, 0.0557], ["H", "2i", 0.5298, 0.7071, 0.829], ["O", "2i", 0.0938, 0.8224, 0.0787], ["O", "2i", 0.2628, 0.6229, 0.192], ["O", "2i", 0.2425, 0.4968, 0.9021], ["O", "2i", 0.3415, 0.1528, 0.0241], ["O", "2i", 0.4426, 0.6148, 0.7284], ["N", "2i", 0.4228, 0.9571, 0.4393]], "relaxed_in": "r²SCAN+rVV10", "starting_structure": "a measured one from the Crystallography Open Database"}, "ground_state": {"method": "r²SCAN+rVV10", "program": "our DFT code", "energy_above_hull_meV_per_atom": 209, "magnetic_order": "none"}, "notes_on_the_results": {"notes": ["What a shell has below the lowest energy that is counted, as in the 2s bands of N, O and F, is left out, so its count can be short. That limit may run through a band here, so the marks and centres of H 1s may depend on it.", "The remaining notes are on the crystal's structure and ground state.", "Its volume ends 9% smaller than in the measured structure from which it began. The calculation leaves out thermal and zero-point expansion."]}, "run_times": {"this_property": ["Our DFT code, r²SCAN+rVV10 single point with density of states (42 atoms, 60 k-points, 560-point k-mesh for the density of states): 1.8 min on 16 vCPUs (Intel Xeon)."]}}